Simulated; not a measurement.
{"formula": "LaIrSn", "space_group": "Pnma", "property": "optical response and colour of a metal", "method": {"name": "r²SCAN", "program": "dft", "known_error": "In our tests on 21 metals, its reflectance near 633 nm missed the measured one by 4 percentage points in the median, but by 19 to 28 in copper, TiN and AuAl₂, and in an earlier test by 38 in VN."}, "notes": ["The spectrum is that of independent particles, without local fields or spin–orbit coupling. The free electrons' damping isn't calculated, but taken as 0.1 eV. The transitions between bands are smeared by 0.1 eV, and their lifetimes, which would smooth peaks and dips, are left out.", "A reflectance is a flat surface's at normal incidence, and the colour is that of its mirror reflection in daylight. They and ε are means over polarisations. The film is free-standing and has that mean ε, and the sunlight is AM1.5G. The sphere is far smaller than the wavelength, and a value for a range is a mean over photon energy. The dip is the lowest clear local minimum from 390 to 750 nm, and its place is only rough.", "r²SCAN misplaces the f levels of La, so the transitions from or to them are unreliable.", "The lowest plasmon is taken as the first energy at which ε₁ rises through zero with an ε₂ under 2, or under 5 if that zero is sharp. The strongest peak of energy loss can lie far higher. Over 8 eV ε₁ often grazes zero, so the plasmon can be many eV wide, and another zero could have counted. Its energy hasn't been tested against measurement."], "values": {"unscreened_plasma_energy_of_free_electrons_eV": 2.9, "least_unscreened_plasma_energy_over_polarisations_eV": 2.69, "polarisation_of_plasmon_and_onset": "along b", "lowest_plasmon_eV": 13.44, "interband_onset_eV": null, "reflectance_percent": {"450 nm": 45, "550 nm": 42, "633 nm": 48, "650 nm": 49}, "permittivity_at_633_nm": {"ε1": 0.65, "ε2": 14}, "dip_in_reflectance": {"wavelength_nm": 560, "reflectance_percent": 42}, "interband_ε2": {"0.5 eV": 49, "0.75 eV": 47, "1 eV": 43, "1.25 eV": 33, "1.5 eV": 20, "2 eV": 13, "3 eV": 14, "5 eV": 11}, "colour_CIELAB": {"L*": 72, "a*": 3, "b*": -2, "C*": 3}, "sunlight_absorbed_by_an_opaque_piece_percent": 46, "daylight_through_a_10_nm_film_percent": 32, "width_of_hyperbolic_range_eV": 0.0, "absorption_of_a_small_sphere_in_water_um2_per_um3": {"400 to 700 nm": 15, "700 to 1350 nm": 5.9}, "mean_interband_ε2_from_800_to_2500_nm": 38}, "structure": {"cell": {"a": 7.385, "b": 4.68, "c": 8.076}, "sites": [["La", "4c", 0.0341, 0.25, 0.1809], ["Ir", "4c", 0.2766, 0.25, 0.8943], ["Sn", "4c", 0.1522, 0.25, 0.5725]], "relaxed_in": "r²SCAN", "starting_structure": "a calculated one from the Alexandria database"}, "ground_state": {"method": "r²SCAN", "program": "dft", "energy_above_hull_meV_per_atom": 15, "magnetic_order": "none"}, "notes_on_the_results": {"notes": ["The free electrons' plasma energy is 2.90 eV (2.8 along a, 3.2 along b and 2.7 along c). The plasmon is given for light polarised along b, where the crystal conducts best. That polarisation's ε₁ first rises through zero at 0.54 eV, but with an ε₂ of 61 that is too damped to count as a plasmon. The lowest zero that is sharp, or has little loss, is the plasmon at 13.44 eV.", "For light polarised along b, the ε₂ of the transitions between bands is already over 1 at 0.3 eV, the lowest energy that is looked at, so no onset is given. A clear window, in which it stays under 1 just above the plasmon, is looked for only where the plasmon lies under 5 eV.", "At 633 nm, by axis, ε is 1.4 + 15i along a, −3.2 + 13i along b and 3.8 + 14i along c. Depending on the polarisation, it reflects 47% along a, 52% along b and 44% along c, a contrast of 8 points.", "The absorption of a small sphere of it in water has no strong, clear peak between 0.5 and 5 eV, but rises to 46 μm² per μm³ by 5 eV. The sphere's plasmon needs ε₁ near −3.5 and a small ε₂.", "From 3.63 eV to 5.13 eV, ε₁ is negative for one polarisation and positive for another, and that is the widest of several such stretches. But to count as hyperbolic it has to be larger in size than ε₂ in both, and no such range is 0.05 eV wide. Within that stretch it comes nearest at 3.92 eV, where ε is 2.3 + 9.7i along a, 1.2 + 8.9i along b and −1.5 + 13i along c.", "The remaining notes are on the crystal's structure and ground state.", "The crystal lies 15 meV per atom above another structure of this formula, one from the Materials Project in space group P-62m."]}, "run_times": {"this_property": ["r²SCAN single point with independent-particle optics (12 atoms, 224 k-points, 112-point k-mesh for the optics, 232 bands, k·p interpolation between the k-points): 3.1 min on 4 vCPUs (Intel Xeon)."]}}